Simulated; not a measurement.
{"title": "Selective deposition: MoO₂Cl₂ [dichlorodioxomolybdenum] on a layer of the inhibitor aniline on amorphous SiO₂ with 4.1 OH per nm²", "layer": {"each_molecule_binds_by": "aniline + OH* → C₆H₆N* + H₂O", "molecules_in_the_full_cell": 5, "molecules_per_nm2": 3.4, "note": "The layer is taken as given here, whether or not it would form and last at a process's temperature."}, "notation": "A star marks what is bound to the surface, and an inhibitor's group is written as its formula in square brackets.", "series": [{"series": "Selective deposition: MoO₂Cl₂ [dichlorodioxomolybdenum] on a layer of aniline on each surface", "what_changes": "the surface"}, {"series": "Selective deposition: each precursor on a layer of aniline on amorphous SiO₂ with 4.1 OH per nm²", "what_changes": "the precursor"}, {"series": "Selective deposition: MoO₂Cl₂ [dichlorodioxomolybdenum] on a layer of each inhibitor on amorphous SiO₂ with 4.1 OH per nm²", "what_changes": "the inhibitor"}], "method": {"slab": "The slab was cut from a glass that the learned potential PET-MAD-S 1.6 quenched from the melt, and that r²SCAN+rVV10 relaxed to zero stress. Its lower part is held, and the cut bonds there are capped with H or OH. That potential chose which silanols to condense, and annealed the top, and r²SCAN+rVV10 then chose among several forms. Learned potentials proposed the layer's packing. For this record DFT relaxed all but the 34 held atoms of the slab's 156 (Si₂₉C₃₀H₃₇N₅O₅₅), in a periodic cell of 12.05 by 12.04 Å at 91° (1.45 nm²) that is 30 Å high. Those atoms and that height are the full layer's.", "dft": "Plane-wave PAW DFT, with a cutoff of 540 eV (around which the plane waves fade out), the Γ point alone, Gaussian smearing of 0.01 eV and a dipole correction. Each gas is one molecule in a box, at the same cutoff. Structures were converged on r²SCAN+rVV10's own forces, to 0.05 eV/Å, or at worst 0.1, unless a doubt says otherwise, by our optimiser, in which a learned potential only chooses the next point. Each energy is then a single point with a search for lower electronic states, magnetic ones included. The values in HSE06-D3(BJ), optB88-vdW, rev-vdW-DF2 and ωB97M-V are such single points on r²SCAN+rVV10's structures, and not those methods' own minima or saddles.", "search": "The structures were proposed by the potential PET-MAD (PET-MAD-S 1.6, learned from r²SCAN without spin), with D3(BJ) added. For binding, the whole precursor was dropped on the layer from up to 32 starts, and the lowest were briefly annealed with the layer. A reaction's own start counts as bound too, unless the potential's way in to it has a hump that would hinder it. A lower start behind such a hump is noted, or listed as a reaction if it binds by over 1.8 eV. Each search's energies count from the lowest, in DFT, of a few forms of the layer alone, among them any lower one that it had itself made. These reactions were searched, unless a note says otherwise: up to three sorts with the face itself, at the roomiest places that the layer leaves, and the likeliest of a few sorts of attack on the inhibitor. For each, the precursor was lowered into the layer from up to 32 starts, held with its bonds half made, and annealed. The lowest structures were climbed to saddles, or scanned along those bonds. Where the top was low, the precursor was also drawn back out by stages, to look for a higher point on its way in. DFT then converged the best path's top and its products, but didn't follow the path between them. A saddle has a negative curvature in DFT along the reacting bonds, and may have soft unstable motions besides. Where none was reached, the top is a structure that springs held, without the springs' energy, which can lie above or below the true saddle. Where the way in has a top too, the values are for the one whose free energy at 500 K is estimated to be higher, and each rate takes whichever is higher by its own method and temperature. A second learned potential also annealed some of the best structures, and its structure is used where DFT found that clearly lower. A lower pose or path, or another reaction altogether, may exist.", "states": "All of these are r²SCAN+rVV10's, unless a key names another method. An atom's number is its place in the cell, and a bonded neighbour is any atom within about 1.3 times the sum of the covalent radii, which at a saddle can be a mere contact. Energies count from the surface before the step, with any arriving gas far away. A slab's gap and edges are those of the whole thin slab at its k-points, surface states and underside included, so they aren't the material's own. The dipole is the whole cell's, and is positive where its positive end is on top. The room above a site is the mean distance to the inhibitors' nearest heavy atom from points 1.5, 3 and 4.5 Å above it, each counted up to 6 Å. Positions are those of the precursor and the atoms that hold it, with the vacuum along +z.", "rates": "Rates are by transition-state theory, from each named method's energies on r²SCAN+rVV10's structures, with a value for each temperature. The spread is the range of the methods' logarithms. rev-vdW-DF2 and optB88-vdW are close kin, so their agreement shows little. Gases are ideal, with their translation, rigid rotation, symmetry number and spin. Estimated vibrations come from a rule of ours, which turns a gas's rigid motions into soft vibrations and is fitted to calculated ones, so their prefactors are only typical ones. On 919 calculated states, most of them outside that fit, it misses the free energy's thermal part by 12% on average (about 13-fold in a rate at 280 °C), and by far more with bulky ligands, so it's shifted to match a like calculated state where there is one. Every site is taken to cover 0.2 nm², to match the calculated one, to ignore its neighbours and to trap each molecule that strikes it while it's empty. Desorption follows from that by detailed balance. “At once” marks a constant over kT/h, about 10¹³ s⁻¹, where this theory fails and no spread is given. A reaction's rate is how fast an unreacted site is converted for good, if that were its only reaction. A product can fall back until its by-product leaves, or until a further step uses it up, which is assumed to take a second. Only the time that a site spends unreacted is counted, so a rate can exceed that step's. The rate includes the wait for a molecule, so it can't exceed the collisions, and methods that all reach that limit may still differ on the barrier. Tunnelling, other conformers and a weakly bound molecule's free gliding are left out, so the spread isn't the whole error. These are single steps on an ideal face, and not rates of growth."}, "known_errors": ["This method's transition states missed our check against measurements: r²SCAN+rVV10 put 18 of 19, mostly of small molecules on silicon and metals, lower against the gas than experiments do, and was off by 0.38 eV on average (76% of their mean size, or 3.7 decades in a rate at 250 °C), and rev-vdW-DF2 by 0.30 eV (59%). A second check judged r²SCAN+rVV10's mean errors by pass marks that we fixed beforehand. Its measurements are mostly of small molecules, and its desorptions mostly of weakly bound ones, near 200 K. The 55 free-energy barriers to desorption from metals were 22% off, mostly too high, which passes, but is no better than guessing one value for all (rev-vdW-DF2 was 30% off, mostly too low, and misses). Without Au and Ag r²SCAN+rVV10's error is 32%, which would miss. The 31 on bare oxides and graphite were 18% off, which passes (rev-vdW-DF2 was 29% off, and misses). The 20 prefactors of desorption were 1.5 decades off, mostly too high, which only just passes, but is no better than guessing one value for all. The 16 free-energy barriers to a first reaction on metals were 26% off, mostly too low, which misses (rev-vdW-DF2 was 26% off, mostly too low, and misses). The 14 free-energy barriers to a layer's decomposition on metals were 51% off, mostly too high, which misses, and is no better than guessing one value for all (rev-vdW-DF2 was 50% off, and misses). The worst was four times too high, in a perfect layer that left its fragments no free site, and 3 more layers gave no value. The 10 chances that a precursor reacts at a collision were 4.2 decades off, too high in 8, which misses, and is no better than guessing one value for all (rev-vdW-DF2 was 4.0 decades off, too high in 8, and misses). About half of those references are our estimates from the dose that saturates a face, whereas the calculation is for its best site. The 12 chances that H₂ or CH₄ reacts at a collision with a metal were 1.6 decades off, too high in 12, which passes (rev-vdW-DF2 was 1.0 decades off, too high in 10, and passes). The 43 full layers' densities were 27% off, which misses. On metals the outcome was right for 42 of 43 molecules that react on heating, and 18 of 27 that leave whole, which misses. Another 5 of its slowest cases hadn't ended. No rate was checked for a precursor of Mo, Ru or Hf, on a native oxide, or for any precursor on a layer.", "The layer is one packing in a small periodic cell, on an ideal slab, and a missing molecule repeats in every cell. A real layer has a range of gaps, and boundaries and dirt, and can spread aside to make room. A co-reactant can also change it, as by hydrolysing a silane's remaining ligands. So these numbers don't say whether a real film grows. No barrier in a layer has been checked against a measurement.", "Forty cases on layers were searched again, from another seed and with twice the effort. In r²SCAN+rVV10, 76 bound states moved by 0.06 eV on average (5% of the binding), and three were lower by 0.2 to 0.9 eV. 126 reactions' tops moved by 0.15 eV (13% of their mean distance from the gas's level): 12 were lower by 0.2 to 1.3 eV, and 14 higher by 0.2 to 1.0. So the fastest rate at 250 °C moved over a hundredfold on 17 of 75 faces. Both searches share their potentials and their rules for sites, and can miss the same path.", "Outside the rates, energies are electronic ones, extrapolated to no smearing, with no zero-point, thermal or entropy terms and no spin–orbit coupling. They hold for this slab and coverage, and the slab's size wasn't varied for this case.", "These are calculated steps on ideal slabs, and no forecast of whether or where a film grows, even where the methods agree. A rule that we built on such steps called 22 of 50 published cases of selective deposition rightly (44%), where always saying “no selectivity” gets 25.", "The SiO₂ slab isn't in its lowest form. The values here count from the slab as it was prepared, unless they say otherwise."], "doubts": ["This is one patch of 1.5 nm² of one glass, whose sites differ from each other and from other patches'. It has strained small rings, and hollows about 5 Å deep."], "on_the_full_layer": {"the_layer_alone": {"room_above_the_roomiest_site_Å": 3.4, "gap_eV": {"r²SCAN+rVV10": 3.89, "HSE06-D3(BJ)": 4.56}, "band_edges_from_the_vacuum_eV": {"r²SCAN+rVV10": {"highest_filled": -5.22, "lowest_empty": -1.33}, "HSE06-D3(BJ)": {"highest_filled": -5.62, "lowest_empty": -1.07}}, "dipole_e_Å": -0.09}, "binding": {"value": {"quantity": "adsorption energy of the whole precursor, which is negative where it binds", "eV": {"r²SCAN+rVV10": -0.59, "HSE06-D3(BJ)": -0.7, "optB88-vdW": -0.71, "rev-vdW-DF2": -0.5, "ωB97M-V": -0.63}, "agreement": "The slab's 5 methods with dispersion agree on the sign, and span 0.21 eV, or 36% of r²SCAN+rVV10's value."}, "held_by": "no bond or hydrogen bond, going by distances", "shortest_distances_Å": {"its O to an inhibitor's H": 2.47}, "height_of_its_Mo_above_the_undisturbed_layer's_highest_heavy_atom_Å": -0.2, "bader_charge_of_the_bound_molecule_e": -0.05}, "reactions": [{"sort": "exchange of its Cl with the face's O–H", "equation": "O–H* + MoO₂Cl₂ → O–MoO₂Cl* + HCl", "outcome": "DFT converged a saddle, which in the learned potential leads from the whole precursor to the products. On the way in between the inhibitors, the potential found no hump that lay above both its own top of the reaction and a level 1.1 eV under the gas.", "values": [{"quantity": "energy of the saddle, from the layer and the gas apart", "eV": {"r²SCAN+rVV10": 1.05, "HSE06-D3(BJ)": 1.12, "optB88-vdW": 1.05, "rev-vdW-DF2": 1.27, "ωB97M-V": 1.02}, "agreement": "The slab's 5 methods with dispersion agree on the sign, and span 0.25 eV, or 24% of r²SCAN+rVV10's value."}, {"quantity": "barrier, from the bound precursor to the saddle", "eV": {"r²SCAN+rVV10": 1.64, "HSE06-D3(BJ)": 1.82, "optB88-vdW": 1.76, "rev-vdW-DF2": 1.77, "ωB97M-V": 1.65}, "agreement": "The slab's 5 methods with dispersion span 0.18 eV, or 11% of r²SCAN+rVV10's value."}, {"quantity": "reaction energy with all the products on the surface, from the layer and the gas apart", "eV": {"r²SCAN+rVV10": -0.12, "HSE06-D3(BJ)": -0.2, "optB88-vdW": -0.21, "rev-vdW-DF2": 0.03, "ωB97M-V": -0.24}, "agreement": "The slab's 5 methods with dispersion lie on both sides of zero, and span 0.27 eV, or 225% of r²SCAN+rVV10's value."}, {"quantity": "reaction energy with its last product in the gas, from the layer and the gas apart", "eV": {"r²SCAN+rVV10": 0.23, "HSE06-D3(BJ)": 0.17, "optB88-vdW": 0.19, "rev-vdW-DF2": 0.37, "ωB97M-V": 0.08}, "agreement": "The slab's 5 methods with dispersion agree on the sign, and span 0.29 eV, or 126% of r²SCAN+rVV10's value."}], "states": [{"state": "the reaction's top", "energy_eV": 1.05, "lengths_Å": {"H91–Cl161": 1.42, "Mo157–O90": 2.16, "O90–H91": 1.46, "Mo157–Cl161": 2.71}, "height_of_its_Mo_above_the_undisturbed_layer's_highest_heavy_atom_Å": -2.7, "bonded_neighbours_Å": {"O90": "Si72 1.61, Mo157 2.16", "H91": "Cl161 1.42", "Mo157": "O158 1.69, O159 1.70, O90 2.16, Cl160 2.27, Cl161 2.71, N131 2.28", "Cl161": "H91 1.42, Mo157 2.71"}, "bader_charges_e": {"O90": -1.5, "H91": 0.46, "Mo157": 2.57, "Cl161": -0.48}, "gap_eV": {"r²SCAN+rVV10": 1.3, "HSE06-D3(BJ)": 2.06}, "dipole_e_Å": -0.4}, {"state": "the products on the surface", "energy_eV": -0.12, "lengths_Å": {"H91–Cl161": 1.3, "Mo157–O90": 1.95, "O90–H91": 4.87, "Mo157–Cl161": 4.67}, "height_of_its_Mo_above_the_undisturbed_layer's_highest_heavy_atom_Å": -2.8, "bonded_neighbours_Å": {"O90": "Si72 1.63, Mo157 1.95", "H91": "Cl161 1.30", "Mo157": "O159 1.70, O158 1.70, O90 1.95, Cl160 2.28, N131 2.30", "Cl161": "H91 1.30"}, "bader_charges_e": {"O90": -1.44, "H91": 0.37, "Mo157": 2.6, "Cl161": -0.39}, "gap_eV": {"r²SCAN+rVV10": 1.38, "HSE06-D3(BJ)": 2.17}, "dipole_e_Å": -0.66}, {"state": "the surface without what leaves", "energy_eV": 0.23, "lengths_Å": {"Mo157–O90": 1.96}, "height_of_its_Mo_above_the_undisturbed_layer's_highest_heavy_atom_Å": -2.8, "bonded_neighbours_Å": {"O90": "Si72 1.62, Mo157 1.96", "Mo157": "O158 1.69, O159 1.70, O90 1.96, Cl160 2.29, N131 2.31"}, "bader_charges_e": {"O90": -1.45, "Mo157": 2.59}, "gap_eV": {"r²SCAN+rVV10": 1.57, "HSE06-D3(BJ)": 2.35}, "dipole_e_Å": -0.44}], "positions_Å": {"the reaction's top": "Si72 8.18 6.38 14.80; O90 7.77 5.17 15.78; H91 6.75 5.50 16.78; N131 6.77 2.89 16.16; Mo157 8.43 3.88 17.37; O158 8.29 2.69 18.56; O159 9.71 3.37 16.39; Cl160 9.31 5.63 18.51; Cl161 6.15 5.20 18.03"}}, {"sort": "an attack at the inhibitor's own N–H", "equation": "[C₆H₅N]H* + MoO₂Cl₂ → [C₆H₅N]MoO₂Cl* + HCl"}], "rates": {"celsius": [250, 400, 550], "gas_pressure_Pa": 10, "log10_collisions_with_a_site_per_second": [4.2, 4.2, 4.1], "the_whole_molecule": {"vibrations": "estimated", "entropy_of_adsorption_J_per_mol_K_at_400_C_and_1_bar": -163, "desorption": {"log10_prefactor_per_second_at_400_C": 16.4, "arrhenius_activation_energy_eV_at_400_C": {"r²SCAN+rVV10": 0.44, "optB88-vdW": 0.56, "HSE06-D3(BJ)": 0.55, "ωB97M-V": 0.48}, "log10_rate_constant_per_second": {"r²SCAN+rVV10": [12.1, 13.1, "at once"], "rev-vdW-DF2": [13.0, "at once", "at once"], "optB88-vdW": [11.0, 12.2, 13.0], "HSE06-D3(BJ)": [11.1, 12.3, 13.0], "ωB97M-V": [11.7, 12.8, "at once"], "spread": [2.0, null, null]}}, "log10_share_of_sites_taken_if_it_did_not_react": {"r²SCAN+rVV10": [-7.9, -8.9, -9.6], "rev-vdW-DF2": [-8.8, -9.6, -10.1], "optB88-vdW": [-6.8, -8.1, -8.9], "HSE06-D3(BJ)": [-6.9, -8.2, -8.9], "ωB97M-V": [-7.5, -8.7, -9.3], "spread": [2.0, 1.5, 1.2]}}, "reactions": [{"equation": "O–H* + MoO₂Cl₂ → O–MoO₂Cl* + HCl", "vibrations": "estimated", "over_its_transition_state_from_the_bound_molecule": {"log10_prefactor_per_second_at_400_C": 12.4, "arrhenius_activation_energy_eV_at_400_C": {"r²SCAN+rVV10": 1.65, "rev-vdW-DF2": 1.77, "optB88-vdW": 1.76, "HSE06-D3(BJ)": 1.82, "ωB97M-V": 1.65}, "log10_rate_constant_per_second": {"r²SCAN+rVV10": [-3.5, 0.0, 2.3], "rev-vdW-DF2": [-4.7, -0.9, 1.5], "optB88-vdW": [-4.6, -0.8, 1.6], "HSE06-D3(BJ)": [-5.2, -1.3, 1.2], "ωB97M-V": [-3.5, 0.0, 2.3], "spread": [1.7, 1.3, 1.1]}}, "log10_reverse_rate_constant_per_second": {"r²SCAN+rVV10": [1.5, 4.1, 5.8], "rev-vdW-DF2": [0.9, 3.6, 5.4], "optB88-vdW": [0.6, 3.4, 5.2], "HSE06-D3(BJ)": [0.0, 2.9, 4.8], "ωB97M-V": [0.7, 3.5, 5.3], "spread": [1.5, 1.2, 1.0]}, "desorption_of_its_by_product": {"log10_rate_constant_per_second": {"r²SCAN+rVV10": ["at once", "at once", "at once"], "rev-vdW-DF2": ["at once", "at once", "at once"], "optB88-vdW": [12.8, "at once", "at once"], "HSE06-D3(BJ)": [13.0, "at once", "at once"], "ωB97M-V": ["at once", "at once", "at once"]}}, "log10_chance_that_a_colliding_molecule_reacts_before_it_leaves": {"r²SCAN+rVV10": [-15.6, -13.1, -11.4], "rev-vdW-DF2": [-17.7, -14.7, -12.7], "optB88-vdW": [-15.6, -13.1, -11.4], "HSE06-D3(BJ)": [-16.3, -13.6, -11.8], "ωB97M-V": [-15.3, -12.8, -11.2], "spread": [2.4, 1.9, 1.5]}, "log10_rate_per_site_per_second_if_it_were_the_only_reaction": {"r²SCAN+rVV10": [-11.4, -8.9, -7.3], "rev-vdW-DF2": [-13.5, -10.5, -8.6], "optB88-vdW": [-11.4, -8.9, -7.3], "HSE06-D3(BJ)": [-12.1, -9.4, -7.7], "ωB97M-V": [-11.0, -8.6, -7.1], "spread": [2.5, 1.9, 1.5]}}, {"equation": "[C₆H₅N]H* + MoO₂Cl₂ → [C₆H₅N]MoO₂Cl* + HCl, where the inhibitor's group is in square brackets", "vibrations": "estimated", "over_its_transition_state_from_the_bound_molecule": {"log10_prefactor_per_second_at_400_C": 12.4, "log10_rate_constant_per_second": {"r²SCAN+rVV10": [-3.8, -0.2, 2.1], "rev-vdW-DF2": [-4.3, -0.6, 1.7], "optB88-vdW": [-4.0, -0.4, 2.0], "HSE06-D3(BJ)": [-4.8, -1.0, 1.4], "ωB97M-V": [-4.3, -0.6, 1.8], "spread": [1.0, 0.8, 0.7]}}, "log10_rate_per_site_per_second_if_it_were_the_only_reaction": {"r²SCAN+rVV10": [-11.7, -9.2, -7.5], "rev-vdW-DF2": [-13.1, -10.3, -8.4], "optB88-vdW": [-10.8, -8.4, -6.9], "HSE06-D3(BJ)": [-11.7, -9.2, -7.5], "ωB97M-V": [-11.8, -9.2, -7.6], "spread": [2.3, 1.9, 1.5]}}]}}, "on_the_layer_with_one_molecule_missing": {"the_layer_alone": {"room_above_the_roomiest_site_Å": 4.2, "gap_eV": {"r²SCAN+rVV10": 3.89, "HSE06-D3(BJ)": 4.57}, "band_edges_from_the_vacuum_eV": {"r²SCAN+rVV10": {"highest_filled": -5.21, "lowest_empty": -1.32}, "HSE06-D3(BJ)": {"highest_filled": -5.63, "lowest_empty": -1.06}}, "dipole_e_Å": -0.07}, "binding": {"value": {"quantity": "adsorption energy of the whole precursor, which is negative where it binds", "eV": {"r²SCAN+rVV10": -0.75, "HSE06-D3(BJ)": -0.8, "optB88-vdW": -0.81, "rev-vdW-DF2": -0.58}, "agreement": "The slab's 4 methods with dispersion agree on the sign, and span 0.23 eV, or 31% of r²SCAN+rVV10's value."}, "held_by": "bonding of its Mo to the face's O", "shortest_distances_Å": {"its Mo to the face's O": 2.48}, "height_of_its_Mo_above_the_undisturbed_layer's_highest_heavy_atom_Å": -1.8, "bader_charge_of_the_bound_molecule_e": -0.08}, "reactions": [{"sort": "exchange of its Cl with the face's O–H", "equation": "O–H* + MoO₂Cl₂ → O–MoO₂Cl* + HCl", "outcome": "DFT converged a saddle, which in the learned potential leads from the whole precursor to the products. On the way in between the inhibitors, the potential found no hump that lay above both its own top of the reaction and a level 1.1 eV under the gas.", "values": [{"quantity": "energy of the saddle, from the layer and the gas apart", "eV": {"r²SCAN+rVV10": 0.23, "HSE06-D3(BJ)": 0.19, "optB88-vdW": 0.14, "rev-vdW-DF2": 0.36}, "agreement": "The slab's 4 methods with dispersion agree on the sign, and span 0.22 eV, or 96% of r²SCAN+rVV10's value."}, {"quantity": "barrier, from the bound precursor to the saddle", "eV": {"r²SCAN+rVV10": 0.98, "HSE06-D3(BJ)": 0.99, "optB88-vdW": 0.95, "rev-vdW-DF2": 0.94}, "agreement": "The slab's 4 methods with dispersion span 0.05 eV, or 5% of r²SCAN+rVV10's value."}, {"quantity": "reaction energy with all the products on the surface, from the layer and the gas apart", "eV": {"r²SCAN+rVV10": -0.14, "HSE06-D3(BJ)": -0.27, "optB88-vdW": -0.26, "rev-vdW-DF2": -0.01}, "agreement": "The slab's 4 methods with dispersion agree on the sign, and span 0.26 eV, or 186% of r²SCAN+rVV10's value."}, {"quantity": "reaction energy with its last product in the gas, from the layer and the gas apart", "eV": {"r²SCAN+rVV10": 0.13, "HSE06-D3(BJ)": 0.0, "optB88-vdW": 0.02, "rev-vdW-DF2": 0.2}, "agreement": "The slab's 4 methods with dispersion span 0.20 eV, or 154% of r²SCAN+rVV10's value."}], "states": [{"state": "the reaction's top", "energy_eV": 0.23, "lengths_Å": {"H91–Cl149": 1.71, "Mo146–O92": 2.04, "O90–H91": 1.1, "H93–O90": 0.99, "Mo146–Cl149": 2.53, "O92–H93": 1.87}, "height_of_its_Mo_above_the_undisturbed_layer's_highest_heavy_atom_Å": -2.4, "bonded_neighbours_Å": {"O90": "H93 0.99, H91 1.10, Si72 1.74", "H91": "O90 1.10", "O92": "Si79 1.60, Mo146 2.04", "H93": "O90 0.99", "Mo146": "O148 1.68, O147 1.69, O92 2.04, Cl150 2.31, Cl149 2.53", "Cl149": "Mo146 2.53"}, "bader_charges_e": {"O90": -1.38, "H91": 0.6, "O92": -1.49, "H93": 0.65, "Mo146": 2.56, "Cl149": -0.6}, "gap_eV": {"r²SCAN+rVV10": 1.65, "HSE06-D3(BJ)": 2.48}, "dipole_e_Å": -0.82}, {"state": "the products on the surface", "energy_eV": -0.14, "lengths_Å": {"H91–Cl149": 1.3, "Mo146–O92": 1.87, "O90–H91": 5.91, "H93–O90": 0.97, "Mo146–Cl149": 5.51, "O92–H93": 3.45}, "height_of_its_Mo_above_the_undisturbed_layer's_highest_heavy_atom_Å": -2.4, "bonded_neighbours_Å": {"O90": "H93 0.97, Si72 1.63", "H91": "Cl149 1.30", "O92": "Si79 1.63, Mo146 1.87", "H93": "O90 0.97", "Mo146": "O148 1.68, O147 1.68, O92 1.87, Cl150 2.25", "Cl149": "H91 1.30"}, "bader_charges_e": {"O90": -1.45, "H91": 0.33, "O92": -1.38, "H93": 0.61, "Mo146": 2.58, "Cl149": -0.36}, "gap_eV": {"r²SCAN+rVV10": 1.56, "HSE06-D3(BJ)": 2.29}, "dipole_e_Å": -0.61}, {"state": "the surface without what leaves", "energy_eV": 0.13, "lengths_Å": {"Mo146–O92": 1.87, "H93–O90": 0.97, "O92–H93": 3.52}, "height_of_its_Mo_above_the_undisturbed_layer's_highest_heavy_atom_Å": -2.3, "bonded_neighbours_Å": {"O90": "H93 0.97, Si72 1.63", "O92": "Si79 1.63, Mo146 1.87", "H93": "O90 0.97", "Mo146": "O148 1.68, O147 1.68, O92 1.87, Cl150 2.24"}, "bader_charges_e": {"O90": -1.45, "O92": -1.38, "H93": 0.61, "Mo146": 2.58}, "gap_eV": {"r²SCAN+rVV10": 1.54, "HSE06-D3(BJ)": 2.28}, "dipole_e_Å": -0.53}], "positions_Å": {"the reaction's top": "Si72 8.43 6.12 14.59; Si79 11.29 6.54 14.93; O90 8.95 4.53 15.03; H91 8.90 4.40 16.13; O92 11.36 5.24 15.86; H93 9.94 4.43 14.96; Mo146 11.77 4.92 17.83; O147 12.59 6.40 17.99; O148 12.92 3.72 17.59; Cl149 9.29 4.42 17.79; Cl150 11.37 4.58 20.08"}}, {"sort": "an attack at the N that anchors the inhibitor, with a ligand going to the face's Si", "equation": "[C₆H₆N]* + MoO₂Cl₂ → Cl* + [C₆H₆N]MoO₂Cl", "outcome": "DFT converged a saddle, which in the learned potential leads from the whole precursor to the products. On the way in between the inhibitors, the potential found no hump that lay above both its own top of the reaction and a level 1.1 eV under the gas.", "values": [{"quantity": "energy of the saddle, from the layer and the gas apart", "eV": {"r²SCAN+rVV10": 0.78, "HSE06-D3(BJ)": 0.78, "optB88-vdW": 0.71, "rev-vdW-DF2": 0.9}, "agreement": "The slab's 4 methods with dispersion agree on the sign, and span 0.19 eV, or 24% of r²SCAN+rVV10's value."}, {"quantity": "barrier, from the bound precursor to the saddle", "eV": {"r²SCAN+rVV10": 1.53, "HSE06-D3(BJ)": 1.58, "optB88-vdW": 1.52, "rev-vdW-DF2": 1.48}, "agreement": "The slab's 4 methods with dispersion span 0.10 eV, or 7% of r²SCAN+rVV10's value."}, {"quantity": "reaction energy with all the products on the surface, from the layer and the gas apart", "eV": {"r²SCAN+rVV10": -0.07, "HSE06-D3(BJ)": -0.1, "optB88-vdW": -0.12, "rev-vdW-DF2": 0.01}, "agreement": "The slab's 4 methods with dispersion lie on both sides of zero, and span 0.13 eV, about a value near zero."}, {"quantity": "reaction energy with its last product in the gas, from the layer and the gas apart", "eV": {"r²SCAN+rVV10": 0.73, "HSE06-D3(BJ)": 0.82, "optB88-vdW": 0.84, "rev-vdW-DF2": 0.69}, "agreement": "The slab's 4 methods with dispersion agree on the sign, and span 0.15 eV, or 21% of r²SCAN+rVV10's value."}], "states": [{"state": "the reaction's top", "energy_eV": 0.78, "lengths_Å": {"Mo146–N120": 2.04, "Cl149–Si71": 2.14, "Mo146–Cl149": 2.96, "N120–Si71": 2.58}, "height_of_its_Mo_above_the_undisturbed_layer's_highest_heavy_atom_Å": -2.1, "bonded_neighbours_Å": {"Si71": "O65 1.61, O78 1.62, O66 1.65, Cl149 2.14", "N120": "H127 1.02, C121 1.44, Mo146 2.04", "Mo146": "O147 1.68, O148 1.71, N120 2.04, Cl150 2.27, Cl149 2.96, C121 2.58", "Cl149": "Si71 2.14, Mo146 2.96"}, "bader_charges_e": {"Si71": 3.27, "N120": -1.21, "Mo146": 2.47, "Cl149": -0.77}, "gap_eV": {"r²SCAN+rVV10": 1.2, "HSE06-D3(BJ)": 1.89}, "dipole_e_Å": -0.12}, {"state": "the products on the surface", "energy_eV": -0.07, "lengths_Å": {"Mo146–N120": 1.92, "Cl149–Si71": 2.06, "Mo146–Cl149": 4.69, "N120–Si71": 5.17}, "height_of_its_Mo_above_the_undisturbed_layer's_highest_heavy_atom_Å": -1.3, "bonded_neighbours_Å": {"Si71": "O78 1.60, O65 1.61, O66 1.63, Cl149 2.06", "N120": "H127 1.02, C121 1.40, Mo146 1.92", "Mo146": "O147 1.68, O148 1.71, N120 1.92, Cl150 2.27", "Cl149": "Si71 2.06"}, "bader_charges_e": {"Si71": 3.3, "N120": -1.23, "Mo146": 2.49, "Cl149": -0.79}, "gap_eV": {"r²SCAN+rVV10": 1.29, "HSE06-D3(BJ)": 1.91}, "dipole_e_Å": -0.15}, {"state": "the surface without what leaves", "energy_eV": 0.73, "lengths_Å": {"Cl149–Si71": 2.03}, "bonded_neighbours_Å": {"Si71": "O78 1.61, O65 1.61, O66 1.64, Cl149 2.03", "Cl149": "Si71 2.03"}, "bader_charges_e": {"Si71": 3.3, "Cl149": -0.79}, "gap_eV": {"r²SCAN+rVV10": 3.46, "HSE06-D3(BJ)": 4.13}, "dipole_e_Å": -0.4}]}], "rates": {"celsius": [250, 400, 550], "gas_pressure_Pa": 10, "log10_collisions_with_a_site_per_second": [4.2, 4.2, 4.1], "the_whole_molecule": {"vibrations": "estimated", "entropy_of_adsorption_J_per_mol_K_at_400_C_and_1_bar": -179, "desorption": {"log10_prefactor_per_second_at_400_C": 17.3, "arrhenius_activation_energy_eV_at_400_C": {"r²SCAN+rVV10": 0.61, "optB88-vdW": 0.67, "HSE06-D3(BJ)": 0.65}, "log10_rate_constant_per_second": {"r²SCAN+rVV10": [11.4, 12.7, "at once"], "rev-vdW-DF2": ["at once", "at once", "at once"], "optB88-vdW": [10.8, 12.3, 13.2], "HSE06-D3(BJ)": [11.0, 12.4, "at once"]}}, "log10_share_of_sites_taken_if_it_did_not_react": {"r²SCAN+rVV10": [-7.2, -8.6, -9.4], "rev-vdW-DF2": [-8.8, -9.9, -10.5], "optB88-vdW": [-6.6, -8.1, -9.1], "HSE06-D3(BJ)": [-6.8, -8.2, -9.2], "spread": [2.2, 1.8, 1.4]}}, "reactions": [{"equation": "O–H* + MoO₂Cl₂ → O–MoO₂Cl* + HCl", "vibrations": "estimated", "over_its_transition_state_from_the_bound_molecule": {"log10_prefactor_per_second_at_400_C": 13.2, "arrhenius_activation_energy_eV_at_400_C": {"r²SCAN+rVV10": 0.99, "rev-vdW-DF2": 0.94, "optB88-vdW": 0.96, "HSE06-D3(BJ)": 0.99}, "log10_rate_constant_per_second": {"r²SCAN+rVV10": [3.7, 5.8, 7.2], "rev-vdW-DF2": [4.1, 6.2, 7.4], "optB88-vdW": [4.0, 6.1, 7.4], "HSE06-D3(BJ)": [3.7, 5.8, 7.2], "spread": [0.4, 0.4, 0.2]}}, "log10_reverse_rate_constant_per_second": {"r²SCAN+rVV10": [9.3, 10.1, 10.7], "rev-vdW-DF2": [9.2, 10.1, 10.7], "optB88-vdW": [9.0, 9.9, 10.5], "HSE06-D3(BJ)": [8.4, 9.4, 10.1], "spread": [0.9, 0.7, 0.6]}, "desorption_of_its_by_product": "at once", "log10_chance_that_a_colliding_molecule_reacts_before_it_leaves": {"r²SCAN+rVV10": [-7.7, -6.9, -6.4], "rev-vdW-DF2": [-8.9, -7.9, -7.2], "optB88-vdW": [-6.8, -6.2, -5.8], "HSE06-D3(BJ)": [-7.3, -6.6, -6.1], "spread": [2.1, 1.7, 1.4]}, "log10_rate_per_site_per_second_if_it_were_the_only_reaction": {"r²SCAN+rVV10": [-3.4, -2.7, -2.2], "rev-vdW-DF2": [-4.7, -3.7, -3.0], "optB88-vdW": [-2.6, -2.1, -1.7], "HSE06-D3(BJ)": [-3.1, -2.4, -2.0], "spread": [2.1, 1.6, 1.3]}}, {"equation": "[C₆H₆N]* + MoO₂Cl₂ → Cl* + [C₆H₆N]MoO₂Cl, where the inhibitor's group is in square brackets", "vibrations": "estimated", "over_its_transition_state_from_the_bound_molecule": {"log10_prefactor_per_second_at_400_C": 13.2, "log10_rate_constant_per_second": {"r²SCAN+rVV10": [-2.1, 1.3, 3.5], "rev-vdW-DF2": [-1.6, 1.7, 3.8], "optB88-vdW": [-2.0, 1.4, 3.5], "HSE06-D3(BJ)": [-2.6, 0.9, 3.2], "spread": [1.0, 0.8, 0.6]}}, "log10_rate_per_site_per_second_if_it_were_the_only_reaction": {"r²SCAN+rVV10": [-9.3, -7.3, -5.9], "rev-vdW-DF2": [-10.4, -8.2, -6.7], "optB88-vdW": [-8.6, -6.8, -5.5], "HSE06-D3(BJ)": [-9.3, -7.3, -6.0], "spread": [1.8, 1.4, 1.2]}}]}}, "run_times": ["annealing of the layer with the learned potential PET-MAD and D3(BJ), 2 runs (145 to 156 atoms): 423 to 432 s each on 16 vCPUs (AMD EPYC, Intel Xeon).", "search for the precursor's poses on the layer with the learned potential PET-MAD and D3(BJ), 2 runs (150 to 161 atoms): 732 to 1,328 s each on 16 vCPUs (AMD EPYC, Intel Xeon).", "search for the precursor's reaction in the layer with the learned potential PET-MAD and D3(BJ), 4 runs (150 to 161 atoms): 2,635 to 3,087 s each on 16 vCPUs (AMD EPYC, Intel Xeon).", "r²SCAN+rVV10 relaxation of a molecule in the DFT code, with the learned potential PET-MAD choosing the steps, 3 runs (2 to 17 atoms): 15 to 69 s each on 8 vCPUs (AMD EPYC).", "r²SCAN+rVV10 single point of a molecule in the DFT code, with a search for lower electronic states, 3 runs (2 to 17 atoms): 16 to 85 s each on 8 vCPUs (AMD EPYC).", "r²SCAN+rVV10 relaxation, with the learned potential PET-MAD choosing the steps, 19 runs (133 to 161 atoms): 40 to 236 s each on 16 vCPUs (AMD EPYC, Intel Xeon).", "anneals by molecular dynamics, and relaxations with a learned potential, and not DFT, 6 runs (150 to 161 atoms): 74 to 165 s each on one shared H100.", "r²SCAN+rVV10 single point, with a search for lower electronic states, 17 runs (133 to 161 atoms): 111 to 230 s each on 16 vCPUs (AMD EPYC, Intel Xeon).", "r²SCAN+rVV10 search for a saddle in the DFT code, with the learned potential PET-MAD choosing the steps, 6 runs (150 to 161 atoms): 85 to 199 s each on 16 vCPUs (AMD EPYC).", "rev-vdW-DF2 single point, with a search for lower electronic states, 3 runs (145 to 156 atoms): 52 to 86 s each on 16 vCPUs (AMD EPYC).", "optB88-vdW single point, with a search for lower electronic states, 3 runs (145 to 156 atoms): 57 to 72 s each on 16 vCPUs (AMD EPYC).", "HSE06-D3(BJ) single point, with a search for lower electronic states, 3 runs (145 to 156 atoms): 15 to 21 s each on one H200.", "ωB97M-V single point, with a search for lower electronic states, 2 runs (156 atoms): 27 to 28 s each on one H200.", "rev-vdW-DF2 single point of a molecule in the DFT code, with a search for lower electronic states, 3 runs (2 to 17 atoms): 15 to 71 s each on 8 vCPUs (AMD EPYC).", "optB88-vdW single point of a molecule in the DFT code, with a search for lower electronic states, 3 runs (2 to 17 atoms): 11 to 70 s each on 8 vCPUs (AMD EPYC).", "HSE06-D3(BJ) single point of a molecule in the DFT code, with a search for lower electronic states, 2 runs (2 to 5 atoms): 14 to 23 s each on 8 vCPUs (AMD EPYC).", "ωB97M-V single point of a molecule in the DFT code, with a search for lower electronic states, 2 runs (2 to 5 atoms): 35 to 38 s each on 8 vCPUs (AMD EPYC).", "rev-vdW-DF2 single points on 7 structures in the DFT code, with a search for lower electronic states, 2 runs (150 to 161 atoms): 302 to 556 s each on 16 vCPUs (AMD EPYC).", "optB88-vdW single points on 7 structures in the DFT code, with a search for lower electronic states, 2 runs (150 to 161 atoms): 410 to 601 s each on 16 vCPUs (AMD EPYC).", "HSE06-D3(BJ) single points on 7 structures in the DFT code, with a search for lower electronic states, 2 runs (150 to 161 atoms): 96 to 100 s each on one H200.", "ωB97M-V single points on 7 structures in the DFT code, with a search for lower electronic states (161 atoms): 315 s on one H200.", "HSE06-D3(BJ) single point of a molecule in the DFT code, with a search for lower electronic states (17 atoms): 10 s on one H200."]}